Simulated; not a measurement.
{"formula": "Sr3ZnAs3", "space_group": "Cmce", "property": "orbital make-up of the electronic states", "method": {"name": "r²SCAN+rVV10, with Löwdin's projections of the states", "program": "our DFT code", "known_error": "In our tests on 61 crystals, our DFT code and VASP agreed within 0.05 eV on a centre and 1 point on a share nine times in ten, but another choice of orbitals often changes a share by 10 to 60% of itself, and typically moves a centre by 0.1 eV, or by 0.3 for an early metal's d and 0.7 for a metal's p."}, "notes": ["Our DFT code projects the states on free atoms' orbitals, made orthogonal by Löwdin's method, and our own script averages over energy, so counts and shares are approximate.", "A shell's centre is the mean energy of the middle 80% of its filled states, over all its element's atoms, and its marks are the means around their 10% and 90% points. Its count includes its share of the bonds, so a formally empty shell has one too.", "In our tests against measurement (in arXiv:1505.05245 and arXiv:2007.11150), r²SCAN put the d states of Zn and Cd 1.6 to 3.2 eV too high.", "Energies are from the Fermi level, and states are counted down to −17 eV. A shell may have gaps between its marks, so its centre is a mean and needn't be a level. Weight in a distant band can pull a mark far out, and the centre too.", "Densities of states are of both spins, and are converged to about 5%, except beside narrow peaks and in dips. Those at the Fermi level are averaged over about 0.1 eV, so beside a steep edge they take in its tail.", "The rest of the states lies in shells that aren't named, such as most elements' outer s, or in no orbital, as between the atoms. Most metals' empty p shells aren't projected on, so their neighbours' counts and shares take in part of that weight.", "The empty d shell of Sr is projected on for the shares, and not for the counts.", "The d shell of Sr is wide enough to take in part of the neighbours' states, so its weight at the Fermi level can be too high."], "values": {"filled_shells": {"Zn 3d": {"electrons_per_atom": 10.0, "centre_eV": -6.86, "lower_mark_eV": -7.0, "upper_mark_eV": -6.8}, "As 4s": {"electrons_per_atom": 1.8, "centre_eV": -9.64, "lower_mark_eV": -10.3, "upper_mark_eV": -7.4}, "As 4p": {"electrons_per_atom": 4.7, "centre_eV": -1.21, "lower_mark_eV": -3.2, "upper_mark_eV": -0.2}}, "states_at_the_fermi_level_per_eV_per_atom": 0.64, "mean_states_per_eV_per_atom_in_ranges_from_the_fermi_level": {"−1.5 to 0 eV": 1.03, "−0.3 to 0 eV": 0.9, "0 to 0.3 eV": 0.39, "0 to 1.5 eV": 0.096}, "shares_at_the_fermi_level_percent": {"As 4p": 81, "Sr 4d": 15, "Zn 3d": 1, "the rest": 3}, "states_at_the_fermi_level_per_eV_per_atom_of_its_element": {"Sr 4d": 0.23, "Zn 3d": 0.046, "As 4s": 0.006, "As 4p": 1.21}}, "structure": {"cell": {"a": 19.09, "b": 6.457, "c": 12.738}, "sites": [["Sr", "8f", 0, 0.1939, 0.1459], ["Sr", "16g", 0.1736, 0.2029, 0.8693], ["Zn", "8d", 0.4157, 0, 0], ["As", "8f", 0, 0.2144, 0.393], ["As", "16g", 0.1608, 0.2106, 0.6194]], "relaxed_in": "r²SCAN+rVV10", "starting_structure": "a calculated one from the Alexandria database"}, "ground_state": {"method": "r²SCAN+rVV10", "program": "our DFT code", "energy_above_hull_meV_per_atom": 64, "magnetic_order": "none"}, "notes_on_the_results": {"notes": ["Within 1.5 eV of the Fermi level the density of states, per eV and atom and averaged over about 0.1 eV, is highest (1.26) at −0.50 eV. It stays above half of that from −1.63 to +0.03 eV, which reaches beyond those 1.5 eV. Unaveraged, it is under 0.002, as in a gap or a very light band, from about +0.54 to +1.54 eV.", "The remaining notes are on the crystal's structure and ground state.", "The ground state's Fermi level lies about 0.5 eV below a gap of about 1.0 eV, with 4 holes between them for every 28 atoms."]}, "run_times": {"this_property": ["Our DFT code, r²SCAN+rVV10 single point with density of states, 2 runs (28 atoms, 108 k-points, 726-point k-mesh for the density of states): 6.2 to 16 min each on 16 vCPUs (Intel Xeon).", "Of these, the runs added for the analysis of the shells (methods run: r²SCAN+rVV10) used 4.2 vCPU-hours.", "Of these, the runs added for the analysis of the Fermi level (methods run: r²SCAN+rVV10) used 99 vCPU-minutes.", "A calculation may also rest on runs that weren't added for it."]}}